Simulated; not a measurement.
{"material": "NbRh on 6H-SiC(000-1)", "family": "contacts to silicon carbide", "design": {"semiconductor": "6H-SiC", "face": "(000-1)", "contact": "NbRh"}, "name": "NbRh on 6H-SiC(000-1)", "semiconductor": "6H-SiC", "semiconductor_face": "(000-1)", "contact": "NbRh", "contact_structure": "relaxed from COD 2310202", "contact_space_group": "P4/mmm", "spin": "none, so any magnetic order is left out", "terminating_element": null, "segregated_element": null, "method": "Periodic cells of alternating semiconductor and contact, each with two interfaces and its own orientation of the contact, which takes the strain. The learned potential PET-MAD chose each cell's endings and arrangement. Our DFT code then relaxed all but the semiconductor's middle in r²SCAN (PAW, 480 eV). A barrier joins r²SCAN's Fermi level to the bulk's HSE06 band edges through the electrostatic potential in that middle, with spin–orbit coupling in the valence edge. It is the named face's, and the interface energy is the mean of that face's and the opposite one's. The interface energy is against the bulk semiconductor and the strained contact, whose strain energy is the learned potential's, at the chemical potentials given, which are in the middle of any range that is left free, and against the pure element for any added atoms. That with no reservoir has each cell at the potentials that favour it least, of those that the two crystals allow. A relaxation has settled once its forces are under 0.12 eV/Å and the next step promises under 0.03 eV, or once they are under 0.35 eV/Å and two steps have gained under 0.03 eV.", "check_against_measurements": {"summary": "This method failed its comparison with measurements on such contacts. Against 8 published barriers of cleanly laid or reacted contacts on bare 6H-SiC, it was 0.39 eV off (root mean square), and 0.18 eV too high on average. Seven more, on oxygen-covered 3C-SiC, were 0.71 eV too low. Over all 15, the difference between two contacts was 0.51 eV off, which is worse than the 0.41 eV of predicting none, and had the right sign in only 12 of 23 pairs that differ by 0.2 eV or more. Most compounds, and interface energies, are unchecked. The calculated gaps are 0.11 to 0.14 eV under the measured ones in Hara's thesis (Kyoto University). So these values are this method's, and aren't known to be a real contact's.", "properties": {}}, "notes": ["on this polar face the barrier is rough, as the potential's slope in the semiconductor's middle is followed in a straight line to the face", "every interface is clean and at 0 K; the search lets the outer 3 to 4 Å of each crystal mix, which for a reactive metal can take up most or all of the contact, as that may be only 11 Å thick", "the search is short and can miss the lowest arrangement, and the barriers have no image lowering or band bending", "the k-mesh is shifted to leave out the zone's centre, so states at a band's very edge aren't sampled; a negative barrier means that the Fermi level lies in the band, and its size is rough", "VASP supplied the band edges' small steps from the k-mesh to the true extrema, and the spin–orbit shift", "the search could add or remove outer atoms, so the element that meets the contact needn't be the one that usually ends this face"], "caution": "Some of these results are doubtful; see the notes after them.", "electron_barrier_eV": 1.02, "hole_barrier_eV": 1.89, "hse06_band_gap_eV": 2.91, "interface_energy_J_per_m2": 0.89, "interface_energy_with_no_reservoir_J_per_m2": 1.42, "values_are": "means over the cells", "cells_without_a_result": 0, "barrier_standard_error_eV": 0.14, "barrier_standard_error_is": "from the 0.27 eV by which such a contact's cells usually scatter", "chemical_potentials_against_the_elements_eV": {"Si": -0.36, "C": -0.36, "Nb": -0.45, "Rh": -0.45}, "cells": [{"contact_face": "(101)", "contact_strains_percent": [-3.7, -6.5], "area_angstrom2": 24.6, "formula": "C27Nb10Rh12Si30", "electron_barrier_eV": 0.81, "hole_barrier_eV": 2.1, "interface_energy_J_per_m2": 0.63, "rough_electron_barrier_at_the_opposite_face_eV": 0.71, "k_mesh": [6, 6, 1], "largest_force_eV_per_angstrom": 0.164, "relaxation_settled": true, "thickest_mixed_layer_angstrom": 0.0, "contact_atoms": 22, "contact_atoms_over_3.6_angstrom_from_the_semiconductors": 16, "structure_from_the_learned_potential": {"lattice_angstrom": [[4.615, 2.664, 0.0], [-4.615, 2.664, 0.0], [-0.791, -2.194, 38.378]], "species": ["Rh", "Nb", "Nb", "Rh", "Nb", "Rh", "Rh", "Si", "Si", "Si", "C", "C", "C", "Si", "Si", "Si", "C", "C", "C", "Si", "Si", "Si", "C", "C", "C", "Si", "Si", "Si", "C", "C", "C", "Si", "Si", "Si", "C", "C", "C", "Si", "Si", "Si", "C", "C", "C", "Si", "Si", "Si", "C", "C", "C", "Si", "Si", "Si", "C", "C", "C", "Si", "Si", "Si", "C", "C", "C", "Si", "Si", "Si", "Rh", "Rh", "Nb", "Rh", "Nb", "Nb", "Rh", "Nb", "Nb", "Rh", "Rh", "Nb", "Nb", "Rh", "Rh"], "cartesian_positions_angstrom": [[-2.834, 3.416, -15.024], [-0.579, 4.776, -14.416], [1.735, 3.45, -14.413], [-0.542, 2.097, -14.793], [1.447, 0.946, -12.521], [0.085, 3.564, -12.178], [3.116, 3.49, -12.177], [-1.519, 4.46, -10.402], [1.533, 4.416, -10.399], [-0.025, 1.793, -10.365], [1.54, 0.888, -9.828], [3.071, 3.561, -9.731], [-0.01, 3.556, -9.73], [1.541, 0.888, -7.888], [3.077, 3.554, -7.849], [-0.0, 3.554, -7.849], [-1.543, 2.668, -7.255], [-4.608, 2.669, -7.257], [1.539, 2.659, -7.258], [-1.541, 2.667, -5.348], [0.004, 0.003, -5.349], [1.539, 2.661, -5.349], [1.539, 0.889, -4.721], [-1.538, 0.889, -4.728], [0.0, 3.553, -4.728], [1.538, 0.888, -2.831], [-1.538, 0.888, -2.831], [0.0, 3.553, -2.831], [0.0, 1.776, -2.204], [1.538, 4.441, -2.204], [-1.538, 4.441, -2.204], [0.0, 1.776, -0.317], [1.538, 4.441, -0.317], [-1.538, 4.441, -0.317], [-1.538, 2.664, 0.307], [0.0, 0.0, 0.307], [1.538, 2.664, 0.307], [-1.538, 2.664, 2.2], [0.0, 0.0, 2.2], [1.538, 2.664, 2.2], [0.0, 1.776, 2.831], [1.538, 4.441, 2.831], [-1.538, 4.441, 2.831], [0.0, 1.774, 4.716], [1.538, 4.44, 4.716], [-1.539, 4.439, 4.716], [1.538, 0.886, 5.351], [-1.539, 0.887, 5.348], [-0.001, 3.55, 5.347], [-0.001, 3.549, 7.227], [3.076, 3.55, 7.228], [1.537, 0.885, 7.233], [-1.538, 2.66, 7.865], [4.611, 2.659, 7.865], [1.538, 2.665, 7.865], [-1.535, 2.659, 9.75], [1.54, 2.667, 9.75], [-0.005, 5.319, 9.75], [-3.079, 3.549, 10.359], [-1.535, 0.884, 10.397], [0.0, 3.545, 10.398], [1.461, 0.932, 12.205], [-1.463, 0.93, 12.275], [0.003, 3.467, 12.28], [3.036, 1.774, 13.746], [1.527, 4.477, 13.748], [0.09, 1.718, 14.199], [-2.528, 3.237, 16.342], [2.149, 3.214, 16.11], [-0.17, 4.531, 16.107], [-0.231, 1.916, 16.781], [-1.351, 2.582, 19.088], [0.962, 1.221, 19.055], [0.977, 3.917, 18.465], [3.261, 2.546, 18.478], [-2.489, 0.555, 20.974], [-4.809, 1.908, 21.028], [-0.196, 1.897, 21.59], [-2.499, 3.237, 21.581]]}, "structure_relaxed_in_r2scan": {"lattice_angstrom": [[4.615, 2.664, 0.0], [-4.615, 2.664, 0.0], [-0.963, -2.126, 38.468]], "species": ["Rh", "Nb", "Nb", "Rh", "Nb", "Rh", "Rh", "Si", "Si", "Si", "C", "C", "C", "Si", "Si", "Si", "C", "C", "C", "Si", "Si", "Si", "C", "C", "C", "Si", "Si", "Si", "C", "C", "C", "Si", "Si", "Si", "C", "C", "C", "Si", "Si", "Si", "C", "C", "C", "Si", "Si", "Si", "C", "C", "C", "Si", "Si", "Si", "C", "C", "C", "Si", "Si", "Si", "C", "C", "C", "Si", "Si", "Si", "Rh", "Rh", "Nb", "Rh", "Nb", "Nb", "Rh", "Nb", "Nb", "Rh", "Rh", "Nb", "Nb", "Rh", "Rh"], "cartesian_positions_angstrom": [[-2.862, 3.445, -15.053], [-0.599, 4.78, -14.478], [1.724, 3.473, -14.479], [-0.56, 2.107, -14.943], [1.469, 0.928, -12.536], [0.067, 3.619, -12.237], [3.044, 3.474, -12.234], [-1.5, 4.47, -10.415], [1.532, 4.39, -10.412], [-0.041, 1.798, -10.418], [1.536, 0.889, -9.848], [3.075, 3.561, -9.698], [-0.01, 3.548, -9.699], [1.537, 0.888, -7.911], [3.077, 3.557, -7.845], [-0.005, 3.55, -7.846], [-1.551, 2.671, -7.24], [-4.607, 2.669, -7.246], [1.538, 2.654, -7.247], [-1.546, 2.669, -5.35], [0.005, 0.004, -5.352], [1.537, 2.658, -5.353], [1.536, 0.889, -4.712], [-1.539, 0.888, -4.722], [-0.001, 3.553, -4.722], [1.538, 0.888, -2.831], [-1.538, 0.888, -2.831], [0.0, 3.553, -2.831], [0.0, 1.776, -2.204], [1.538, 4.441, -2.204], [-1.538, 4.441, -2.204], [0.0, 1.776, -0.317], [1.538, 4.441, -0.317], [-1.538, 4.441, -0.317], [-1.538, 2.664, 0.307], [0.0, 0.0, 0.307], [1.538, 2.664, 0.307], [-1.538, 2.664, 2.2], [0.0, 0.0, 2.2], [1.538, 2.664, 2.2], [0.0, 1.776, 2.831], [1.538, 4.441, 2.831], [-1.538, 4.441, 2.831], [0.001, 1.776, 4.72], [1.539, 4.441, 4.72], [-1.538, 4.441, 4.72], [1.54, 0.888, 5.348], [-1.537, 0.889, 5.345], [0.001, 3.552, 5.345], [0.002, 3.552, 7.234], [3.08, 3.554, 7.234], [1.542, 0.888, 7.24], [-1.533, 2.663, 7.865], [4.615, 2.663, 7.858], [1.542, 2.668, 7.858], [-1.532, 2.662, 9.765], [1.543, 2.672, 9.752], [-0.004, 5.325, 9.753], [-3.077, 3.555, 10.357], [-1.536, 0.884, 10.399], [0.007, 3.555, 10.393], [1.463, 0.938, 12.214], [-1.475, 0.878, 12.297], [0.047, 3.506, 12.285], [3.038, 1.7, 13.757], [1.568, 4.524, 13.761], [0.051, 1.76, 14.112], [-2.436, 3.18, 16.273], [2.205, 3.154, 16.054], [-0.102, 4.491, 16.071], [-0.144, 1.824, 16.848], [-1.151, 2.48, 19.149], [1.114, 1.066, 19.075], [1.063, 3.896, 18.41], [3.292, 2.431, 18.457], [-2.779, 0.685, 20.903], [-5.076, 2.07, 21.095], [-0.355, 1.987, 21.629], [-2.673, 3.321, 21.62]]}}, {"contact_face": "(001)", "contact_strains_percent": [-5.5, -6.5], "area_angstrom2": 57.4, "formula": "C56Nb31Rh32Si63", "electron_barrier_eV": 0.97, "hole_barrier_eV": 1.94, "interface_energy_J_per_m2": 0.85, "rough_electron_barrier_at_the_opposite_face_eV": 0.21, "k_mesh": [6, 4, 1], "largest_force_eV_per_angstrom": 0.097, "relaxation_settled": true, "thickest_mixed_layer_angstrom": 0.0, "contact_atoms": 63, "contact_atoms_over_3.6_angstrom_from_the_semiconductors": 48, "structure_from_the_learned_potential": {"lattice_angstrom": [[4.615, 2.664, 0.0], [-7.692, 7.993, 0.0], [-0.544, -2.593, 38.132]], "species": ["Rh", "Rh", "Rh", "Rh", "Rh", "Rh", "Rh", "Rh", "Nb", "Nb", "Nb", "Nb", "Nb", "Nb", "Nb", "Si", "Si", "Si", "Si", "Si", "Si", "Si", "C", "C", "C", "C", "C", "C", "C", "Si", "Si", "Si", "Si", "Si", "Si", "Si", "C", "C", "C", "C", "C", "C", "C", "Si", "Si", "Si", "Si", "Si", "Si", "Si", "C", "C", "C", "C", "C", "C", "C", "Si", "Si", "Si", "Si", "Si", "Si", "Si", "C", "C", "C", "C", "C", "C", "C", "Si", "Si", "Si", "Si", "Si", "Si", "Si", "C", "C", "C", "C", "C", "C", "C", "Si", "Si", "Si", "Si", "Si", "Si", "Si", "C", "C", "C", "C", "C", "C", "C", "Si", "Si", "Si", "Si", "Si", "Si", "Si", "C", "C", "C", "C", "C", "C", "C", "Si", "Si", "Si", "Si", "Si", "Si", "Si", "C", "C", "C", "C", "C", "C", "C", "Si", "Si", "Si", "Si", "Si", "Si", "Si", "Rh", "Rh", "Rh", "Rh", "Rh", "Rh", "Rh", "Rh", "Nb", "Nb", "Nb", "Nb", "Nb", "Nb", "Nb", "Nb", "Rh", "Rh", "Rh", "Rh", "Rh", "Rh", "Rh", "Rh", "Nb", "Nb", "Nb", "Nb", "Nb", "Nb", "Nb", "Nb", "Rh", "Rh", "Rh", "Rh", "Rh", "Rh", "Rh", "Rh", "Nb", "Nb", "Nb", "Nb", "Nb", "Nb", "Nb", "Nb"], "cartesian_positions_angstrom": [[-7.242, 8.079, -14.484], [-1.284, 8.418, -14.484], [-0.887, 2.425, -14.47], [0.076, 6.091, -14.47], [-4.902, 9.43, -14.468], [1.436, 3.763, -14.463], [-3.561, 7.105, -14.467], [-2.223, 4.768, -14.463], [-3.082, 8.89, -12.428], [3.096, 3.519, -12.418], [-1.567, 6.267, -12.41], [-3.042, 3.497, -12.385], [-0.036, 3.62, -12.377], [-4.593, 6.185, -12.361], [1.526, 0.917, -12.356], [-3.08, 7.112, -10.361], [-4.614, 9.768, -10.362], [-1.546, 4.452, -10.354], [1.542, 4.434, -10.356], [-0.006, 1.784, -10.354], [0.002, 7.1, -10.354], [-6.154, 7.106, -10.352], [-3.078, 8.884, -9.771], [3.079, 3.549, -9.77], [-1.543, 6.226, -9.768], [-3.074, 3.547, -9.764], [-0.006, 3.562, -9.764], [-4.614, 6.216, -9.76], [1.536, 0.893, -9.76], [-3.075, 3.552, -7.864], [-4.614, 6.218, -7.864], [1.538, 0.891, -7.864], [-0.001, 3.556, -7.864], [-3.077, 8.884, -7.866], [-1.54, 6.221, -7.864], [3.077, 3.553, -7.865], [-0.0, 5.332, -7.261], [-4.614, 7.996, -7.261], [1.538, 2.667, -7.26], [-3.076, 5.329, -7.262], [-1.539, 7.996, -7.261], [-1.537, 2.664, -7.261], [-3.077, 10.659, -7.26], [-4.614, 7.994, -5.348], [-3.075, 5.33, -5.348], [-1.537, 7.994, -5.348], [-1.537, 2.665, -5.347], [0.0, 5.33, -5.348], [0.001, 0.0, -5.347], [1.54, 2.666, -5.347], [1.539, 0.889, -4.73], [-4.614, 6.217, -4.729], [-3.076, 8.881, -4.729], [-3.076, 3.553, -4.729], [-1.538, 6.218, -4.729], [3.078, 3.553, -4.729], [0.001, 3.553, -4.729], [1.538, 0.888, -2.831], [-4.615, 6.217, -2.831], [-3.077, 8.882, -2.831], [-3.077, 3.553, -2.831], [-1.538, 6.217, -2.831], [3.077, 3.553, -2.831], [0.0, 3.553, -2.831], [0.0, 1.776, -2.204], [-6.153, 7.105, -2.204], [-4.615, 9.77, -2.204], [0.0, 7.105, -2.204], [-3.077, 7.105, -2.204], [1.538, 4.441, -2.204], [-1.538, 4.441, -2.204], [0.0, 1.776, -0.317], [-6.153, 7.105, -0.317], [-4.615, 9.77, -0.317], [0.0, 7.105, -0.317], [-3.077, 7.105, -0.317], [1.538, 4.441, -0.317], [-1.538, 4.441, -0.317], [-4.615, 7.993, 0.307], [-3.077, 5.329, 0.307], [-1.538, 7.993, 0.307], [-1.538, 2.664, 0.307], [0.0, 5.329, 0.307], [0.0, 0.0, 0.307], [1.538, 2.664, 0.307], [-4.615, 7.993, 2.2], [-3.077, 5.329, 2.2], [-1.538, 7.993, 2.2], [-1.538, 2.664, 2.2], [0.0, 5.329, 2.2], [0.0, 0.0, 2.2], [1.538, 2.664, 2.2], [0.0, 1.776, 2.831], [-6.153, 7.105, 2.831], [-4.615, 9.77, 2.831], [0.0, 7.105, 2.831], [-3.077, 7.105, 2.831], [1.538, 4.441, 2.831], [-1.538, 4.441, 2.831], [-0.008, 1.78, 4.704], [-6.157, 7.109, 4.704], [-4.612, 9.762, 4.704], [0.005, 7.101, 4.732], [-3.076, 7.095, 4.704], [1.539, 4.445, 4.732], [-1.545, 4.435, 4.718], [1.529, 0.9, 5.326], [-4.623, 6.229, 5.345], [-3.069, 8.864, 5.326], [-3.069, 3.555, 5.418], [-1.54, 6.206, 5.342], [3.084, 3.536, 5.346], [-0.008, 3.554, 5.342], [1.513, 0.92, 7.196], [-3.06, 8.84, 7.196], [-1.539, 6.201, 7.219], [-0.012, 3.556, 7.219], [-4.644, 6.257, 7.224], [3.1, 3.504, 7.225], [-3.064, 3.556, 7.353], [-4.652, 8.076, 7.837], [-3.02, 10.58, 7.836], [1.516, 2.709, 7.853], [-1.509, 7.948, 7.853], [-0.014, 5.318, 7.895], [-3.112, 5.41, 7.903], [-1.482, 2.589, 7.904], [-4.879, 8.508, 9.674], [-2.757, 10.163, 9.675], [1.37, 2.997, 9.725], [-3.384, 5.929, 9.733], [-1.33, 7.676, 9.725], [-1.168, 2.085, 9.736], [-0.012, 5.319, 9.795], [3.176, 2.524, 11.111], [-5.452, 6.813, 11.113], [0.867, 1.2, 11.116], [-3.139, 8.14, 11.118], [-4.123, 4.458, 11.3], [1.801, 4.852, 11.302], [-0.472, 3.542, 11.333], [-1.78, 5.81, 11.335], [-2.65, 9.96, 13.3], [-5.006, 8.712, 13.298], [-3.663, 6.377, 13.363], [-0.926, 1.63, 13.365], [-2.299, 4.001, 13.39], [1.351, 3.019, 13.38], [-1.323, 7.656, 13.383], [0.01, 5.334, 13.53], [-3.162, 8.178, 15.414], [3.198, 2.496, 15.415], [1.858, 4.826, 15.464], [-4.117, 4.521, 15.464], [-5.464, 6.849, 15.415], [0.888, 1.163, 15.414], [-0.469, 3.484, 15.464], [-1.829, 5.842, 15.464], [-2.675, 9.997, 17.471], [-0.941, 1.656, 17.492], [-2.296, 3.999, 17.497], [-3.648, 6.349, 17.493], [-4.987, 8.672, 17.478], [1.362, 2.995, 17.481], [0.012, 5.331, 17.485], [-1.336, 7.674, 17.474], [-3.153, 8.171, 19.526], [3.191, 2.502, 19.535], [1.843, 4.83, 19.535], [-4.12, 4.499, 19.526], [-5.466, 6.835, 19.524], [0.884, 1.17, 19.534], [-0.463, 3.499, 19.534], [-1.807, 5.834, 19.526], [-2.681, 10.004, 21.589], [-0.959, 1.683, 21.588], [-2.304, 4.014, 21.577], [-3.64, 6.335, 21.547], [-4.978, 8.652, 21.574], [1.367, 2.984, 21.59], [0.018, 5.322, 21.586], [-1.328, 7.664, 21.59]]}, "structure_relaxed_in_r2scan": {"lattice_angstrom": [[4.615, 2.664, 0.0], [-7.692, 7.993, 0.0], [-0.546, -2.612, 38.068]], "species": ["Rh", "Rh", "Rh", "Rh", "Rh", "Rh", "Rh", "Rh", "Nb", "Nb", "Nb", "Nb", "Nb", "Nb", "Nb", "Si", "Si", "Si", "Si", "Si", "Si", "Si", "C", "C", "C", "C", "C", "C", "C", "Si", "Si", "Si", "Si", "Si", "Si", "Si", "C", "C", "C", "C", "C", "C", "C", "Si", "Si", "Si", "Si", "Si", "Si", "Si", "C", "C", "C", "C", "C", "C", "C", "Si", "Si", "Si", "Si", "Si", "Si", "Si", "C", "C", "C", "C", "C", "C", "C", "Si", "Si", "Si", "Si", "Si", "Si", "Si", "C", "C", "C", "C", "C", "C", "C", "Si", "Si", "Si", "Si", "Si", "Si", "Si", "C", "C", "C", "C", "C", "C", "C", "Si", "Si", "Si", "Si", "Si", "Si", "Si", "C", "C", "C", "C", "C", "C", "C", "Si", "Si", "Si", "Si", "Si", "Si", "Si", "C", "C", "C", "C", "C", "C", "C", "Si", "Si", "Si", "Si", "Si", "Si", "Si", "Rh", "Rh", "Rh", "Rh", "Rh", "Rh", "Rh", "Rh", "Nb", "Nb", "Nb", "Nb", "Nb", "Nb", "Nb", "Nb", "Rh", "Rh", "Rh", "Rh", "Rh", "Rh", "Rh", "Rh", "Nb", "Nb", "Nb", "Nb", "Nb", "Nb", "Nb", "Nb", "Rh", "Rh", "Rh", "Rh", "Rh", "Rh", "Rh", "Rh", "Nb", "Nb", "Nb", "Nb", "Nb", "Nb", "Nb", "Nb"], "cartesian_positions_angstrom": [[-7.232, 8.099, -14.429], [-1.289, 8.449, -14.441], [-0.871, 2.442, -14.459], [0.076, 6.136, -14.472], [-4.896, 9.466, -14.423], [1.442, 3.812, -14.46], [-3.553, 7.128, -14.436], [-2.204, 4.787, -14.474], [-3.086, 8.882, -12.389], [3.097, 3.505, -12.407], [-1.578, 6.264, -12.403], [-3.038, 3.475, -12.4], [-0.043, 3.618, -12.381], [-4.594, 6.166, -12.358], [1.524, 0.907, -12.344], [-3.076, 7.106, -10.375], [-4.61, 9.771, -10.374], [-1.55, 4.449, -10.376], [1.542, 4.43, -10.377], [-0.014, 1.787, -10.375], [0.005, 7.084, -10.378], [-6.153, 7.098, -10.376], [-3.079, 8.879, -9.757], [3.076, 3.548, -9.75], [-1.543, 6.218, -9.75], [-3.074, 3.542, -9.748], [-0.006, 3.559, -9.748], [-4.612, 6.207, -9.753], [1.536, 0.891, -9.756], [-3.076, 3.548, -7.865], [-4.614, 6.213, -7.869], [1.537, 0.888, -7.87], [-0.002, 3.554, -7.866], [-3.078, 8.879, -7.87], [-1.54, 6.216, -7.866], [3.076, 3.55, -7.866], [-0.002, 5.329, -7.248], [-4.616, 7.991, -7.253], [1.537, 2.663, -7.251], [-3.077, 5.325, -7.249], [-1.54, 7.992, -7.251], [-1.538, 2.661, -7.248], [-3.077, 10.655, -7.252], [-4.615, 7.993, -5.352], [-3.077, 5.328, -5.35], [-1.539, 7.993, -5.35], [-1.538, 2.663, -5.349], [-0.0, 5.329, -5.349], [0.0, -0.001, -5.351], [1.538, 2.664, -5.35], [1.538, 0.888, -4.724], [-4.615, 6.217, -4.724], [-3.077, 8.881, -4.724], [-3.076, 3.552, -4.723], [-1.539, 6.217, -4.723], [3.077, 3.552, -4.723], [-0.0, 3.552, -4.723], [1.538, 0.888, -2.831], [-4.615, 6.217, -2.831], [-3.077, 8.882, -2.831], [-3.077, 3.553, -2.831], [-1.538, 6.217, -2.831], [3.077, 3.553, -2.831], [0.0, 3.553, -2.831], [0.0, 1.776, -2.204], [-6.153, 7.105, -2.204], [-4.615, 9.77, -2.204], [0.0, 7.105, -2.204], [-3.077, 7.105, -2.204], [1.538, 4.441, -2.204], [-1.538, 4.441, -2.204], [0.0, 1.776, -0.317], [-6.153, 7.105, -0.317], [-4.615, 9.77, -0.317], [0.0, 7.105, -0.317], [-3.077, 7.105, -0.317], [1.538, 4.441, -0.317], [-1.538, 4.441, -0.317], [-4.615, 7.993, 0.307], [-3.077, 5.329, 0.307], [-1.538, 7.993, 0.307], [-1.538, 2.664, 0.307], [0.0, 5.329, 0.307], [0.0, 0.0, 0.307], [1.538, 2.664, 0.307], [-4.615, 7.993, 2.2], [-3.077, 5.329, 2.2], [-1.538, 7.993, 2.2], [-1.538, 2.664, 2.2], [0.0, 5.329, 2.2], [0.0, 0.0, 2.2], [1.538, 2.664, 2.2], [0.0, 1.776, 2.831], [-6.153, 7.105, 2.831], [-4.615, 9.77, 2.831], [0.0, 7.105, 2.831], [-3.077, 7.105, 2.831], [1.538, 4.441, 2.831], [-1.538, 4.441, 2.831], [-0.006, 1.782, 4.712], [-6.157, 7.108, 4.712], [-4.613, 9.764, 4.712], [0.004, 7.103, 4.741], [-3.074, 7.096, 4.712], [1.539, 4.445, 4.741], [-1.545, 4.437, 4.727], [1.527, 0.901, 5.322], [-4.622, 6.231, 5.344], [-3.071, 8.864, 5.322], [-3.069, 3.557, 5.413], [-1.539, 6.206, 5.345], [3.086, 3.539, 5.343], [-0.009, 3.557, 5.344], [1.514, 0.916, 7.199], [-3.064, 8.845, 7.2], [-1.541, 6.204, 7.232], [-0.01, 3.556, 7.231], [-4.644, 6.254, 7.231], [3.094, 3.507, 7.23], [-3.074, 3.553, 7.359], [-4.653, 8.075, 7.831], [-3.024, 10.583, 7.831], [1.515, 2.703, 7.848], [-1.514, 7.952, 7.849], [-0.021, 5.316, 7.903], [-3.114, 5.406, 7.903], [-1.489, 2.592, 7.9], [-4.855, 8.473, 9.689], [-2.78, 10.207, 9.688], [1.392, 2.951, 9.735], [-3.367, 5.884, 9.749], [-1.358, 7.718, 9.736], [-1.206, 2.136, 9.743], [-0.015, 5.316, 9.81], [3.182, 2.526, 11.138], [-5.447, 6.815, 11.141], [0.881, 1.194, 11.151], [-3.134, 8.153, 11.15], [-4.135, 4.456, 11.322], [1.794, 4.841, 11.318], [-0.459, 3.537, 11.34], [-1.773, 5.823, 11.344], [-2.632, 9.936, 13.34], [-5.017, 8.74, 13.312], [-3.68, 6.416, 13.346], [-0.903, 1.596, 13.357], [-2.3, 4.004, 13.302], [1.353, 3.022, 13.384], [-1.314, 7.646, 13.406], [0.014, 5.321, 13.61], [-3.166, 8.171, 15.405], [3.2, 2.5, 15.403], [1.87, 4.833, 15.442], [-4.1, 4.524, 15.443], [-5.45, 6.851, 15.407], [0.89, 1.169, 15.404], [-0.485, 3.476, 15.441], [-1.846, 5.83, 15.44], [-2.664, 10.008, 17.427], [-0.939, 1.662, 17.495], [-2.302, 4.012, 17.523], [-3.649, 6.367, 17.533], [-4.975, 8.681, 17.495], [1.376, 2.982, 17.448], [0.021, 5.315, 17.415], [-1.329, 7.676, 17.406], [-3.137, 8.184, 19.507], [3.203, 2.51, 19.512], [1.834, 4.833, 19.506], [-4.136, 4.497, 19.502], [-5.471, 6.834, 19.507], [0.89, 1.171, 19.511], [-0.457, 3.507, 19.507], [-1.798, 5.845, 19.5], [-2.664, 10.006, 21.575], [-0.945, 1.68, 21.533], [-2.298, 4.01, 21.512], [-3.635, 6.338, 21.478], [-4.969, 8.666, 21.519], [1.372, 2.997, 21.535], [0.011, 5.34, 21.562], [-1.328, 7.675, 21.585]]}}, {"contact_face": "(100)", "contact_strains_percent": [-0.1, -6.5], "area_angstrom2": 41.0, "formula": "C40Nb16Rh20Si45", "electron_barrier_eV": 1.17, "hole_barrier_eV": 1.74, "interface_energy_J_per_m2": 1.42, "rough_electron_barrier_at_the_opposite_face_eV": 1.11, "k_mesh": [6, 4, 1], "largest_force_eV_per_angstrom": 0.067, "relaxation_settled": true, "thickest_mixed_layer_angstrom": 0.0, "contact_atoms": 36, "contact_atoms_over_3.6_angstrom_from_the_semiconductors": 21, "structure_from_the_learned_potential": {"lattice_angstrom": [[4.615, 2.664, 0.0], [-6.153, 5.329, 0.0], [2.471, -0.301, 35.264]], "species": ["Rh", "Rh", "Rh", "Rh", "Nb", "Nb", "Nb", "Nb", "Rh", "Rh", "Rh", "Rh", "Si", "Si", "Si", "Si", "Si", "C", "C", "C", "C", "C", "Si", "Si", "Si", "Si", "Si", "C", "C", "C", "C", "C", "Si", "Si", "Si", "Si", "Si", "C", "C", "C", "C", "C", "Si", "Si", "Si", "Si", "Si", "C", "C", "C", "C", "C", "Si", "Si", "Si", "Si", "Si", "C", "C", "C", "C", "C", "Si", "Si", "Si", "Si", "Si", "C", "C", "C", "C", "C", "Si", "Si", "Si", "Si", "Si", "C", "C", "C", "C", "C", "Si", "Si", "Si", "Si", "Si", "C", "C", "C", "C", "C", "Si", "Si", "Si", "Si", "Si", "Rh", "Rh", "Rh", "Rh", "Nb", "Nb", "Nb", "Nb", "Rh", "Rh", "Rh", "Rh", "Nb", "Nb", "Nb", "Nb", "Rh", "Rh", "Rh", "Rh", "Nb", "Nb", "Nb", "Nb"], "cartesian_positions_angstrom": [[-1.946, 1.851, -15.284], [-3.992, 5.392, -15.28], [-1.692, 6.728, -15.126], [0.361, 3.173, -15.127], [0.492, 5.621, -13.905], [-1.829, 4.282, -13.919], [2.43, 2.312, -13.502], [0.134, 0.964, -13.494], [-2.113, 2.051, -12.48], [-3.899, 5.152, -12.477], [-1.524, 6.307, -12.126], [0.076, 3.53, -12.124], [-1.567, 4.426, -10.451], [-0.022, 1.741, -10.446], [3.033, 1.777, -10.447], [-4.592, 4.461, -10.348], [1.564, 4.455, -10.348], [-1.553, 6.215, -9.79], [-0.011, 3.544, -9.789], [-3.072, 3.558, -9.737], [3.078, 3.531, -9.744], [1.518, 0.905, -9.743], [-1.545, 6.22, -7.879], [-0.003, 3.549, -7.879], [-3.071, 3.558, -7.854], [3.081, 3.544, -7.859], [1.532, 0.9, -7.858], [-0.004, 5.328, -7.267], [-3.077, 5.338, -7.252], [-1.534, 2.663, -7.252], [-1.536, 7.988, -7.248], [1.533, 2.672, -7.248], [-3.074, 5.333, -5.349], [-1.534, 2.665, -5.349], [-0.001, 5.329, -5.354], [0.002, -0.002, -5.348], [1.538, 2.668, -5.348], [1.539, 0.889, -4.723], [-3.076, 3.553, -4.728], [-1.536, 6.217, -4.722], [3.078, 3.552, -4.723], [0.001, 3.555, -4.722], [1.538, 0.888, -2.831], [-3.077, 3.553, -2.831], [-1.538, 6.217, -2.831], [3.077, 3.553, -2.831], [0.0, 3.553, -2.831], [0.0, 1.776, -2.204], [-4.615, 4.441, -2.204], [-3.077, 7.105, -2.204], [1.538, 4.441, -2.204], [-1.538, 4.441, -2.204], [0.0, 1.776, -0.317], [-4.615, 4.441, -0.317], [-3.077, 7.105, -0.317], [1.538, 4.441, -0.317], [-1.538, 4.441, -0.317], [-3.077, 5.329, 0.307], [-1.538, 2.664, 0.307], [0.0, 5.329, 0.307], [0.0, 0.0, 0.307], [1.538, 2.664, 0.307], [-3.077, 5.329, 2.2], [-1.538, 2.664, 2.2], [0.0, 5.329, 2.2], [0.0, 0.0, 2.2], [1.538, 2.664, 2.2], [0.0, 1.776, 2.831], [-4.615, 4.441, 2.831], [-3.077, 7.105, 2.831], [1.538, 4.441, 2.831], [-1.538, 4.441, 2.831], [0.001, 1.769, 4.704], [-4.611, 4.433, 4.724], [-3.08, 7.107, 4.718], [1.546, 4.444, 4.729], [-1.545, 4.441, 4.707], [1.532, 0.881, 5.343], [-3.063, 3.557, 5.39], [-1.547, 6.214, 5.337], [3.093, 3.556, 5.37], [-0.011, 3.545, 5.307], [-0.015, 3.543, 7.167], [-1.557, 6.206, 7.215], [1.522, 0.884, 7.228], [3.106, 3.545, 7.272], [-3.068, 3.569, 7.311], [1.533, 2.676, 7.76], [-0.019, 5.311, 7.77], [-1.512, 7.94, 7.905], [-3.11, 5.382, 7.909], [-1.511, 2.656, 7.964], [1.348, 3.024, 9.559], [0.133, 5.013, 9.588], [-1.425, 7.56, 9.802], [-3.253, 5.757, 9.809], [-1.232, 2.65, 9.939], [0.816, 1.392, 11.094], [-4.12, 4.005, 11.119], [-1.55, 4.848, 11.175], [2.95, 3.077, 11.186], [0.666, 3.983, 12.475], [-1.655, 2.658, 12.624], [-3.538, 6.03, 12.897], [-1.252, 7.308, 12.904], [-3.72, 3.573, 14.138], [0.436, 1.751, 14.12], [-1.402, 4.9, 14.143], [2.74, 3.08, 14.154], [-1.646, 2.659, 15.717], [-3.569, 5.987, 15.644], [0.662, 3.991, 15.656], [-1.264, 7.321, 15.65], [2.77, 2.995, 17.128], [-3.761, 3.65, 17.125], [0.467, 1.663, 17.083], [-1.45, 4.982, 17.089], [-1.647, 2.658, 18.599], [-3.575, 5.981, 18.519], [0.658, 3.99, 18.574], [-1.272, 7.32, 18.519]]}, "structure_relaxed_in_r2scan": {"lattice_angstrom": [[4.615, 2.664, 0.0], [-6.153, 5.329, 0.0], [2.426, -0.294, 35.225]], "species": ["Rh", "Rh", "Rh", "Rh", "Nb", "Nb", "Nb", "Nb", "Rh", "Rh", "Rh", "Rh", "Si", "Si", "Si", "Si", "Si", "C", "C", "C", "C", "C", "Si", "Si", "Si", "Si", "Si", "C", "C", "C", "C", "C", "Si", "Si", "Si", "Si", "Si", "C", "C", "C", "C", "C", "Si", "Si", "Si", "Si", "Si", "C", "C", "C", "C", "C", "Si", "Si", "Si", "Si", "Si", "C", "C", "C", "C", "C", "Si", "Si", "Si", "Si", "Si", "C", "C", "C", "C", "C", "Si", "Si", "Si", "Si", "Si", "C", "C", "C", "C", "C", "Si", "Si", "Si", "Si", "Si", "C", "C", "C", "C", "C", "Si", "Si", "Si", "Si", "Si", "Rh", "Rh", "Rh", "Rh", "Nb", "Nb", "Nb", "Nb", "Rh", "Rh", "Rh", "Rh", "Nb", "Nb", "Nb", "Nb", "Rh", "Rh", "Rh", "Rh", "Nb", "Nb", "Nb", "Nb"], "cartesian_positions_angstrom": [[-1.938, 1.972, -15.252], [-3.885, 5.345, -15.247], [-1.569, 6.625, -15.12], [0.328, 3.339, -15.118], [0.589, 5.689, -13.733], [-1.73, 4.333, -13.508], [2.418, 2.382, -13.707], [0.183, 0.92, -13.72], [-1.927, 2.014, -12.435], [-3.859, 5.323, -12.431], [-1.603, 6.709, -12.205], [0.395, 3.277, -12.202], [-1.604, 4.402, -10.543], [-0.058, 1.719, -10.407], [3.003, 1.762, -10.397], [-4.573, 4.462, -10.36], [1.584, 4.467, -10.361], [-1.546, 6.194, -9.835], [-0.022, 3.555, -9.837], [-3.083, 3.549, -9.709], [3.058, 3.508, -9.701], [1.49, 0.895, -9.712], [-1.539, 6.216, -7.904], [0.001, 3.549, -7.906], [-3.073, 3.553, -7.855], [3.076, 3.537, -7.841], [1.526, 0.893, -7.846], [-0.008, 5.322, -7.264], [-3.075, 5.337, -7.249], [-1.529, 2.661, -7.248], [-1.538, 7.978, -7.234], [1.525, 2.668, -7.234], [-3.074, 5.331, -5.353], [-1.532, 2.663, -5.352], [-0.007, 5.323, -5.358], [-0.001, -0.01, -5.346], [1.53, 2.666, -5.346], [1.536, 0.885, -4.72], [-3.079, 3.549, -4.73], [-1.539, 6.213, -4.715], [3.075, 3.549, -4.72], [-0.002, 3.552, -4.715], [1.538, 0.888, -2.831], [-3.077, 3.553, -2.831], [-1.538, 6.217, -2.831], [3.077, 3.553, -2.831], [0.0, 3.553, -2.831], [0.0, 1.776, -2.204], [-4.615, 4.441, -2.204], [-3.077, 7.105, -2.204], [1.538, 4.441, -2.204], [-1.538, 4.441, -2.204], [0.0, 1.776, -0.317], [-4.615, 4.441, -0.317], [-3.077, 7.105, -0.317], [1.538, 4.441, -0.317], [-1.538, 4.441, -0.317], [-3.077, 5.329, 0.307], [-1.538, 2.664, 0.307], [0.0, 5.329, 0.307], [0.0, 0.0, 0.307], [1.538, 2.664, 0.307], [-3.077, 5.329, 2.2], [-1.538, 2.664, 2.2], [0.0, 5.329, 2.2], [0.0, 0.0, 2.2], [1.538, 2.664, 2.2], [0.0, 1.776, 2.831], [-4.615, 4.441, 2.831], [-3.077, 7.105, 2.831], [1.538, 4.441, 2.831], [-1.538, 4.441, 2.831], [0.002, 1.77, 4.706], [-4.613, 4.434, 4.727], [-3.082, 7.107, 4.722], [1.545, 4.445, 4.733], [-1.547, 4.441, 4.71], [1.531, 0.881, 5.343], [-3.066, 3.559, 5.388], [-1.548, 6.212, 5.335], [3.094, 3.558, 5.363], [-0.013, 3.547, 5.305], [-0.011, 3.549, 7.165], [-1.553, 6.21, 7.215], [1.524, 0.887, 7.232], [3.105, 3.55, 7.268], [-3.065, 3.568, 7.312], [1.533, 2.686, 7.757], [-0.014, 5.31, 7.783], [-1.515, 7.942, 7.901], [-3.106, 5.382, 7.906], [-1.505, 2.661, 7.958], [1.336, 2.992, 9.565], [0.11, 5.033, 9.616], [-1.459, 7.579, 9.804], [-3.246, 5.728, 9.8], [-1.179, 2.66, 9.917], [0.812, 1.385, 11.093], [-4.118, 4.018, 11.137], [-1.554, 4.871, 11.204], [2.922, 3.146, 11.19], [0.689, 4.038, 12.481], [-1.642, 2.704, 12.642], [-3.553, 6.085, 12.885], [-1.244, 7.326, 12.91], [-3.73, 3.636, 14.17], [0.447, 1.755, 14.154], [-1.424, 4.978, 14.178], [2.77, 3.072, 14.191], [-1.668, 2.706, 15.684], [-3.592, 6.023, 15.69], [0.668, 3.999, 15.588], [-1.274, 7.339, 15.724], [2.737, 3.053, 17.139], [-3.758, 3.647, 17.134], [0.438, 1.726, 17.102], [-1.432, 4.984, 17.1], [-1.646, 2.688, 18.562], [-3.566, 6.004, 18.498], [0.646, 4.025, 18.654], [-1.276, 7.365, 18.527]]}}, {"contact_face": "(100)", "contact_strains_percent": [-6.5, -6.8], "area_angstrom2": 57.4, "formula": "C56Nb30Rh30Si64", "electron_barrier_eV": 1.15, "hole_barrier_eV": 1.76, "interface_energy_J_per_m2": 0.64, "rough_electron_barrier_at_the_opposite_face_eV": 0.58, "k_mesh": [6, 4, 1], "largest_force_eV_per_angstrom": 0.115, "relaxation_settled": true, "thickest_mixed_layer_angstrom": 1.1, "contact_atoms": 60, "contact_atoms_over_3.6_angstrom_from_the_semiconductors": 37, "structure_from_the_learned_potential": {"lattice_angstrom": [[4.615, 2.664, 0.0], [-7.692, 7.993, 0.0], [3.184, -3.636, 38.328]], "species": ["Nb", "Nb", "Nb", "Nb", "Nb", "Nb", "Rh", "Rh", "Rh", "Rh", "Rh", "Rh", "Si", "Nb", "Nb", "Nb", "Nb", "Nb", "Nb", "Si", "Si", "Si", "Si", "Si", "Si", "Si", "C", "C", "C", "C", "C", "C", "C", "Si", "Si", "Si", "Si", "Si", "Si", "Si", "C", "C", "C", "C", "C", "C", "C", "Si", "Si", "Si", "Si", "Si", "Si", "Si", "C", "C", "C", "C", "C", "C", "C", "Si", "Si", "Si", "Si", "Si", "Si", "Si", "C", "C", "C", "C", "C", "C", "C", "Si", "Si", "Si", "Si", "Si", "Si", "Si", "C", "C", "C", "C", "C", "C", "C", "Si", "Si", "Si", "Si", "Si", "Si", "Si", "C", "C", "C", "C", "C", "C", "C", "Si", "Si", "Si", "Si", "Si", "Si", "Si", "C", "C", "C", "C", "C", "C", "C", "Si", "Si", "Si", "Si", "Si", "Si", "Si", "C", "C", "C", "C", "C", "C", "C", "Si", "Si", "Si", "Si", "Si", "Si", "Si", "Rh", "Rh", "Rh", "Rh", "Rh", "Rh", "Nb", "Nb", "Nb", "Nb", "Nb", "Nb", "Rh", "Rh", "Rh", "Rh", "Rh", "Rh", "Nb", "Nb", "Nb", "Nb", "Nb", "Nb", "Rh", "Rh", "Rh", "Rh", "Rh", "Rh", "Nb", "Nb", "Nb", "Nb", "Nb", "Nb", "Rh", "Rh", "Rh", "Rh", "Rh", "Rh"], "cartesian_positions_angstrom": [[-4.494, 6.038, -15.674], [-4.055, 10.595, -16.384], [-6.37, 9.27, -16.368], [2.103, 5.289, -15.904], [-2.196, 7.391, -15.494], [-0.234, 4.004, -15.811], [-2.293, 4.923, -14.342], [-4.432, 8.565, -14.545], [-2.099, 9.905, -14.529], [-0.451, 1.718, -14.37], [1.833, 3.048, -14.39], [0.031, 6.244, -14.317], [-2.651, 2.958, -13.053], [-6.159, 8.866, -12.438], [-3.046, 8.829, -12.391], [-0.044, 3.642, -12.409], [-1.527, 6.28, -12.296], [-4.59, 6.141, -12.803], [3.106, 3.477, -12.234], [-6.116, 7.054, -10.401], [3.081, 1.73, -10.322], [0.017, 1.784, -10.362], [-3.135, 7.061, -10.366], [0.027, 7.154, -10.419], [-1.563, 4.447, -10.389], [1.519, 4.48, -10.37], [-6.162, 8.846, -9.796], [-3.063, 8.85, -9.781], [-4.631, 6.206, -9.697], [3.069, 3.542, -9.783], [-0.006, 3.562, -9.784], [-1.537, 6.234, -9.788], [-3.083, 3.572, -9.766], [-3.07, 8.861, -7.872], [-6.163, 8.868, -7.882], [3.071, 3.554, -7.885], [-4.62, 6.214, -7.834], [-1.539, 6.216, -7.889], [-0.006, 3.559, -7.88], [-3.076, 3.563, -7.875], [-4.623, 7.996, -7.258], [-7.703, 7.98, -7.275], [1.531, 2.661, -7.285], [-1.536, 7.979, -7.242], [-3.075, 5.332, -7.247], [-1.538, 2.663, -7.271], [0.002, 5.33, -7.269], [-4.614, 7.998, -5.354], [-3.072, 5.327, -5.346], [-1.536, 7.986, -5.344], [-1.542, 2.669, -5.356], [0.007, 5.332, -5.36], [0.0, 0.002, -5.357], [1.536, 2.675, -5.37], [1.539, 0.901, -4.737], [-4.614, 6.215, -4.732], [-3.073, 8.88, -4.73], [-3.078, 3.552, -4.731], [-1.53, 6.207, -4.722], [3.07, 3.556, -4.738], [-0.002, 3.557, -4.733], [1.538, 0.888, -2.831], [-4.615, 6.217, -2.831], [-3.077, 8.882, -2.831], [-3.077, 3.553, -2.831], [-1.538, 6.217, -2.831], [3.077, 3.553, -2.831], [0.0, 3.553, -2.831], [0.0, 1.776, -2.204], [-6.153, 7.105, -2.204], [-4.615, 9.77, -2.204], [0.0, 7.105, -2.204], [-3.077, 7.105, -2.204], [1.538, 4.441, -2.204], [-1.538, 4.441, -2.204], [0.0, 1.776, -0.317], [-6.153, 7.105, -0.317], [-4.615, 9.77, -0.317], [0.0, 7.105, -0.317], [-3.077, 7.105, -0.317], [1.538, 4.441, -0.317], [-1.538, 4.441, -0.317], [-4.615, 7.993, 0.307], [-3.077, 5.329, 0.307], [-1.538, 7.993, 0.307], [-1.538, 2.664, 0.307], [0.0, 5.329, 0.307], [0.0, 0.0, 0.307], [1.538, 2.664, 0.307], [-4.615, 7.993, 2.2], [-3.077, 5.329, 2.2], [-1.538, 7.993, 2.2], [-1.538, 2.664, 2.2], [0.0, 5.329, 2.2], [0.0, 0.0, 2.2], [1.538, 2.664, 2.2], [0.0, 1.776, 2.831], [-6.153, 7.105, 2.831], [-4.615, 9.77, 2.831], [0.0, 7.105, 2.831], [-3.077, 7.105, 2.831], [1.538, 4.441, 2.831], [-1.538, 4.441, 2.831], [0.0, 1.783, 4.7], [-6.142, 7.113, 4.71], [-4.6, 9.779, 4.724], [0.013, 7.109, 4.732], [-3.072, 7.105, 4.716], [1.544, 4.441, 4.734], [-1.542, 4.439, 4.711], [1.532, 0.899, 5.317], [-4.612, 6.229, 5.365], [-3.052, 8.879, 5.354], [-3.063, 3.559, 5.388], [-1.535, 6.212, 5.332], [3.096, 3.563, 5.373], [-0.014, 3.55, 5.328], [-1.53, 6.192, 7.21], [-0.017, 3.542, 7.203], [1.522, 0.908, 7.182], [-3.042, 8.854, 7.252], [-4.626, 6.264, 7.268], [-3.077, 3.579, 7.303], [3.099, 3.534, 7.28], [1.522, 2.667, 7.785], [0.004, 5.308, 7.789], [-1.481, 7.925, 7.868], [-3.094, 5.407, 7.91], [-4.644, 8.098, 7.853], [-7.636, 7.952, 7.892], [-1.536, 2.648, 7.97], [1.344, 2.944, 9.62], [0.208, 5.015, 9.609], [-1.182, 7.572, 9.746], [-3.329, 5.723, 9.81], [-4.853, 8.57, 9.7], [-7.406, 7.636, 9.767], [-1.767, 2.381, 9.923], [3.103, 2.789, 11.181], [-5.435, 6.818, 11.031], [-1.385, 5.548, 11.144], [-3.421, 3.777, 11.17], [0.823, 1.406, 11.249], [-3.059, 8.055, 11.03], [0.837, 4.027, 12.423], [-1.415, 2.65, 12.553], [-2.587, 9.958, 13.163], [-4.952, 8.719, 13.138], [-3.437, 6.122, 12.898], [-1.046, 7.396, 12.922], [-1.242, 5.005, 14.037], [1.093, 6.308, 14.033], [0.578, 1.826, 14.252], [2.868, 3.187, 14.22], [-2.839, 7.762, 14.864], [-5.159, 6.453, 14.88], [-3.009, 5.392, 16.249], [-5.046, 8.904, 16.018], [0.762, 4.156, 15.676], [-0.701, 6.724, 16.267], [-7.364, 7.587, 16.035], [-1.546, 2.831, 15.74], [-3.225, 3.074, 17.866], [-5.228, 6.544, 17.619], [0.495, 1.971, 17.316], [-0.912, 4.413, 17.867], [-2.92, 7.874, 17.61], [2.795, 3.297, 17.313], [-3.1, 5.512, 19.115], [-5.101, 8.968, 18.947], [1.131, 3.523, 19.48], [-0.799, 6.856, 19.13], [-7.407, 7.635, 18.955], [-1.176, 2.188, 19.453], [-3.299, 3.168, 20.847], [-5.293, 6.664, 20.439], [0.84, 1.37, 21.134], [-0.979, 4.51, 20.842], [-3.004, 7.988, 20.437], [3.137, 2.693, 21.14]]}, "structure_relaxed_in_r2scan": {"lattice_angstrom": [[4.615, 2.664, 0.0], [-7.692, 7.993, 0.0], [3.181, -3.621, 38.394]], "species": ["Nb", "Nb", "Nb", "Nb", "Nb", "Nb", "Rh", "Rh", "Rh", "Rh", "Rh", "Rh", "Si", "Nb", "Nb", "Nb", "Nb", "Nb", "Nb", "Si", "Si", "Si", "Si", "Si", "Si", "Si", "C", "C", "C", "C", "C", "C", "C", "Si", "Si", "Si", "Si", "Si", "Si", "Si", "C", "C", "C", "C", "C", "C", "C", "Si", "Si", "Si", "Si", "Si", "Si", "Si", "C", "C", "C", "C", "C", "C", "C", "Si", "Si", "Si", "Si", "Si", "Si", "Si", "C", "C", "C", "C", "C", "C", "C", "Si", "Si", "Si", "Si", "Si", "Si", "Si", "C", "C", "C", "C", "C", "C", "C", "Si", "Si", "Si", "Si", "Si", "Si", "Si", "C", "C", "C", "C", "C", "C", "C", "Si", "Si", "Si", "Si", "Si", "Si", "Si", "C", "C", "C", "C", "C", "C", "C", "Si", "Si", "Si", "Si", "Si", "Si", "Si", "C", "C", "C", "C", "C", "C", "C", "Si", "Si", "Si", "Si", "Si", "Si", "Si", "Rh", "Rh", "Rh", "Rh", "Rh", "Rh", "Nb", "Nb", "Nb", "Nb", "Nb", "Nb", "Rh", "Rh", "Rh", "Rh", "Rh", "Rh", "Nb", "Nb", "Nb", "Nb", "Nb", "Nb", "Rh", "Rh", "Rh", "Rh", "Rh", "Rh", "Nb", "Nb", "Nb", "Nb", "Nb", "Nb", "Rh", "Rh", "Rh", "Rh", "Rh", "Rh"], "cartesian_positions_angstrom": [[-4.502, 6.069, -15.726], [-4.048, 10.614, -16.4], [-6.396, 9.343, -16.345], [2.112, 5.289, -16.074], [-2.206, 7.414, -15.431], [-0.253, 4.052, -15.875], [-2.307, 4.93, -14.364], [-4.45, 8.582, -14.538], [-2.104, 9.922, -14.528], [-0.433, 1.76, -14.365], [1.83, 3.133, -14.387], [0.021, 6.231, -14.354], [-2.631, 2.886, -13.26], [-6.162, 8.861, -12.386], [-3.04, 8.805, -12.391], [-0.066, 3.645, -12.378], [-1.531, 6.259, -12.281], [-4.576, 6.07, -12.869], [3.084, 3.488, -12.2], [-6.083, 7.031, -10.426], [3.094, 1.733, -10.346], [0.035, 1.792, -10.374], [-3.149, 7.047, -10.378], [0.04, 7.172, -10.432], [-1.579, 4.438, -10.38], [1.505, 4.501, -10.375], [-6.141, 8.838, -9.785], [-3.055, 8.849, -9.78], [-4.62, 6.205, -9.642], [3.075, 3.561, -9.782], [-0.008, 3.565, -9.768], [-1.54, 6.233, -9.781], [-3.091, 3.572, -9.727], [-3.066, 8.867, -7.878], [-6.15, 8.864, -7.881], [3.074, 3.555, -7.885], [-4.614, 6.211, -7.81], [-1.538, 6.223, -7.888], [-0.008, 3.558, -7.872], [-3.083, 3.56, -7.858], [-4.612, 8.001, -7.239], [-7.694, 7.987, -7.27], [1.535, 2.658, -7.275], [-1.543, 7.986, -7.229], [-3.065, 5.33, -7.229], [-1.54, 2.66, -7.254], [-0.005, 5.329, -7.25], [-4.614, 7.998, -5.345], [-3.069, 5.329, -5.342], [-1.543, 7.989, -5.34], [-1.538, 2.662, -5.354], [-0.003, 5.33, -5.351], [-0.0, -0.003, -5.359], [1.536, 2.662, -5.361], [1.535, 0.888, -4.726], [-4.615, 6.217, -4.721], [-3.077, 8.884, -4.718], [-3.076, 3.55, -4.722], [-1.536, 6.216, -4.712], [3.075, 3.549, -4.73], [0.0, 3.551, -4.727], [1.538, 0.888, -2.831], [-4.615, 6.217, -2.831], [-3.077, 8.882, -2.831], [-3.077, 3.553, -2.831], [-1.538, 6.217, -2.831], [3.077, 3.553, -2.831], [0.0, 3.553, -2.831], [0.0, 1.776, -2.204], [-6.153, 7.105, -2.204], [-4.615, 9.77, -2.204], [0.0, 7.105, -2.204], [-3.077, 7.105, -2.204], [1.538, 4.441, -2.204], [-1.538, 4.441, -2.204], [0.0, 1.776, -0.317], [-6.153, 7.105, -0.317], [-4.615, 9.77, -0.317], [0.0, 7.105, -0.317], [-3.077, 7.105, -0.317], [1.538, 4.441, -0.317], [-1.538, 4.441, -0.317], [-4.615, 7.993, 0.307], [-3.077, 5.329, 0.307], [-1.538, 7.993, 0.307], [-1.538, 2.664, 0.307], [0.0, 5.329, 0.307], [0.0, 0.0, 0.307], [1.538, 2.664, 0.307], [-4.615, 7.993, 2.2], [-3.077, 5.329, 2.2], [-1.538, 7.993, 2.2], [-1.538, 2.664, 2.2], [0.0, 5.329, 2.2], [0.0, 0.0, 2.2], [1.538, 2.664, 2.2], [0.0, 1.776, 2.831], [-6.153, 7.105, 2.831], [-4.615, 9.77, 2.831], [0.0, 7.105, 2.831], [-3.077, 7.105, 2.831], [1.538, 4.441, 2.831], [-1.538, 4.441, 2.831], [-0.004, 1.772, 4.703], [-6.148, 7.101, 4.707], [-4.606, 9.765, 4.72], [0.004, 7.105, 4.738], [-3.071, 7.098, 4.718], [1.541, 4.44, 4.74], [-1.542, 4.438, 4.713], [1.534, 0.886, 5.303], [-4.615, 6.229, 5.354], [-3.059, 8.87, 5.339], [-3.062, 3.559, 5.384], [-1.538, 6.204, 5.343], [3.09, 3.547, 5.362], [-0.017, 3.54, 5.325], [-1.535, 6.192, 7.234], [-0.018, 3.528, 7.202], [1.53, 0.895, 7.166], [-3.039, 8.853, 7.228], [-4.62, 6.245, 7.25], [-3.065, 3.565, 7.305], [3.1, 3.527, 7.264], [1.517, 2.654, 7.768], [0.013, 5.296, 7.797], [-1.492, 7.936, 7.862], [-3.103, 5.388, 7.917], [-4.632, 8.077, 7.822], [-7.63, 7.948, 7.861], [-1.526, 2.623, 7.968], [1.334, 2.922, 9.604], [0.23, 5.04, 9.634], [-1.241, 7.655, 9.737], [-3.373, 5.647, 9.838], [-4.78, 8.531, 9.654], [-7.37, 7.696, 9.733], [-1.682, 2.328, 9.938], [3.08, 2.641, 11.07], [-5.472, 6.891, 11.047], [-1.388, 5.639, 11.09], [-3.301, 3.697, 11.199], [0.642, 1.492, 11.271], [-3.07, 8.11, 11.114], [0.781, 4.008, 12.465], [-1.41, 2.511, 12.655], [-2.609, 9.93, 13.191], [-5.032, 8.793, 13.127], [-3.462, 6.159, 12.88], [-1.019, 7.352, 12.961], [-1.228, 4.945, 14.0], [1.109, 6.285, 14.03], [0.542, 1.839, 14.358], [2.826, 3.2, 14.362], [-2.885, 7.798, 14.867], [-5.199, 6.498, 14.869], [-3.036, 5.399, 16.219], [-5.058, 8.91, 16.03], [0.719, 4.219, 15.728], [-0.754, 6.783, 16.321], [-7.378, 7.59, 16.12], [-1.555, 2.841, 15.856], [-3.254, 3.097, 17.924], [-5.22, 6.56, 17.624], [0.488, 1.993, 17.361], [-0.928, 4.442, 17.919], [-2.926, 7.887, 17.631], [2.779, 3.309, 17.359], [-3.087, 5.512, 19.113], [-5.102, 9.011, 18.973], [1.108, 3.541, 19.551], [-0.807, 6.888, 19.186], [-7.39, 7.644, 19.006], [-1.21, 2.228, 19.482], [-3.306, 3.214, 20.908], [-5.261, 6.655, 20.416], [0.8, 1.451, 21.215], [-0.991, 4.545, 20.908], [-2.992, 7.973, 20.417], [3.094, 2.786, 21.221]]}}], "notes_on_the_results": {"notes": ["the search could add or remove atoms at the chemical potentials given, as if from a reservoir, and the interface energy includes what that gained; had the two crystals been their only source, with pure elements left over, the same cells would give 1.42 J/m², or less if those elements reacted in turn", "in cell 1 the thin contact has sheared, changed its structure or lost its order, as most atoms in its middle have left its crystal's sites, and the interface energy includes what that gained"]}, "run_times": ["structure search with the learned potential PET-MAD, 4 runs (79 to 182 atoms): 318 to 915 s each on 16 vCPUs (AMD EPYC).", "r²SCAN relaxation in our DFT code, 4 runs (79 to 182 atoms): 170 to 347 s each on 16 vCPUs (Intel Xeon).", "r²SCAN single point in our DFT code (79 atoms): 387 s on 16 vCPUs (Intel Xeon).", "r²SCAN single point in our DFT code, 3 runs (121 to 182 atoms): 147 to 535 s each on 16 vCPUs (Intel Xeon)."]}